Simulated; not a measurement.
{"series": "Adatoms on one layer of pseudomorphic Zn on Cu(100)", "what_changes": "the adatom", "about": "These values are gathered from the members' own records, and the series may have further members that aren't given here. A pair of members is compared in the methods that have both. The methods disagree on it if two put it in opposite orders, each by more than any stated margin, and it's otherwise too close to tell if one is within that margin. Signs are counted likewise. A percentage is null where the mean size is within the margin. Agreement between methods doesn't show that they're right.", "quantities": [{"quantity": "barrier for exchange with a surface atom, in eV", "methods_and_checks": ["Plane-wave PAW in the DFT code. Sites and paths were searched on a learned potential that was corrected to each member's first method, and were converged in every semilocal one, while any hybrid's values are single points. In an exchange the adatom takes a surface atom's place, and that atom becomes the adatom. On flat faces, mostly of metals, r²SCAN+rVV10's barriers have a median error of 26% against 87 measurements, which misses our mark of 20%. No strained, capped, alloyed or partly covered metal was among them."], "members": [{"member": "Co", "note": "Its own record lists a doubt, and the adatom is only metastable on the surface. A rearranged structure has an adsorption energy of -3.82 eV in r²SCAN+rVV10. In r²SCAN+rVV10, PBEsol and RPBE its slab has a lower, reconstructed top layer, from which any adsorption energy counts.", "r²SCAN+rVV10": 0.575, "PBEsol": 0.562, "RPBE": 0.437}, {"member": "Cu", "note": "Its own record lists a doubt. In r²SCAN+rVV10, PBEsol and RPBE its slab has a lower, reconstructed top layer, from which any adsorption energy counts.", "r²SCAN+rVV10": 0.567}, {"member": "Mo", "note": "Its own record lists a doubt, and the adatom is only metastable on the surface. In r²SCAN+rVV10, PBEsol and RPBE its slab has a lower, reconstructed top layer, from which any adsorption energy counts.", "r²SCAN+rVV10": 0.588, "PBEsol": 0.532, "RPBE": 0.404}, {"member": "Ru", "note": "Its own record lists a doubt, and the adatom is only metastable on the surface. In r²SCAN+rVV10, PBEsol and RPBE its slab has a lower, reconstructed top layer, from which any adsorption energy counts.", "r²SCAN+rVV10": 0.599, "PBEsol": 0.495, "RPBE": 0.422}], "agreement": {"margin": 0.02, "all methods": {"on_each_member's_sign": {"agree": 3, "disagree": 0}, "on_each_pair's_order": {"agree": 0, "disagree": 1, "too_close_to_tell": 2}}, "PBEsol against r²SCAN+rVV10": {"on_each_member's_sign": {"agree": 3, "disagree": 0}, "on_each_pair's_order": {"agree": 0, "disagree": 1, "too_close_to_tell": 2}, "mean_difference": -0.0577, "mean_absolute_difference_as_percent_of_the_mean_size": 9.8, "mean_absolute_difference_in_changes_between_members_as_percent_of_their_mean_size": null}, "RPBE against r²SCAN+rVV10": {"on_each_member's_sign": {"agree": 3, "disagree": 0}, "on_each_pair's_order": {"agree": 0, "disagree": 0, "too_close_to_tell": 3}, "mean_difference": -0.166, "mean_absolute_difference_as_percent_of_the_mean_size": 28.3, "mean_absolute_difference_in_changes_between_members_as_percent_of_their_mean_size": null}}}, {"quantity": "adsorption energy, in eV", "methods_and_checks": ["Plane-wave PAW in the DFT code. Sites and paths were searched on a learned potential that was corrected to each member's first method, and were converged in every semilocal one, while any hybrid's values are single points. An adsorption energy is from the clean slab and the free atom, and is negative where the atom binds. Against 26 measured adsorption energies of metal atoms, nearly all on metals, r²SCAN+rVV10's median error is 26% (0.53 eV; always guessing the measured median gives 15%), and it binds too strongly in 21. That misses our mark of 10%."], "members": [{"member": "Co", "note": "Its own record lists a doubt, and the adatom is only metastable on the surface. A rearranged structure has an adsorption energy of -3.82 eV in r²SCAN+rVV10. In r²SCAN+rVV10, PBEsol and RPBE its slab has a lower, reconstructed top layer, from which any adsorption energy counts.", "r²SCAN+rVV10": -3.3, "PBEsol": -3.82, "RPBE": -2.658}, {"member": "Cu", "note": "Its own record lists a doubt. In r²SCAN+rVV10, PBEsol and RPBE its slab has a lower, reconstructed top layer, from which any adsorption energy counts.", "r²SCAN+rVV10": -3.304, "PBEsol": -3.273, "RPBE": -2.432}, {"member": "Zn", "r²SCAN+rVV10": -1.046, "PBEsol": -0.978, "RPBE": -0.295}, {"member": "Mo", "note": "Its own record lists a doubt, and the adatom is only metastable on the surface. In r²SCAN+rVV10, PBEsol and RPBE its slab has a lower, reconstructed top layer, from which any adsorption energy counts.", "r²SCAN+rVV10": -2.464, "PBEsol": -2.928, "RPBE": -2.055}, {"member": "Ru", "note": "Its own record lists a doubt, and the adatom is only metastable on the surface. In r²SCAN+rVV10, PBEsol and RPBE its slab has a lower, reconstructed top layer, from which any adsorption energy counts.", "r²SCAN+rVV10": -4.19, "PBEsol": -5.022, "RPBE": -3.714}, {"member": "W", "note": "Its own record lists a doubt, and the adatom is only metastable on the surface. A rearranged structure has an adsorption energy of -5.65 eV in r²SCAN+rVV10.", "r²SCAN+rVV10": -3.1, "PBEsol": -3.657, "RPBE": -2.695}], "agreement": {"margin": 0.02, "all methods": {"on_each_member's_sign": {"agree": 6, "disagree": 0}, "on_each_pair's_order": {"agree": 12, "disagree": 2, "too_close_to_tell": 1}}, "PBEsol against r²SCAN+rVV10": {"on_each_member's_sign": {"agree": 6, "disagree": 0}, "on_each_pair's_order": {"agree": 13, "disagree": 1, "too_close_to_tell": 1}, "mean_difference": -0.379, "mean_absolute_difference_as_percent_of_the_mean_size": 14.2, "mean_absolute_difference_in_changes_between_members_as_percent_of_their_mean_size": 34.3}, "RPBE against r²SCAN+rVV10": {"on_each_member's_sign": {"agree": 6, "disagree": 0}, "on_each_pair's_order": {"agree": 12, "disagree": 2, "too_close_to_tell": 1}, "mean_difference": 0.593, "mean_absolute_difference_as_percent_of_the_mean_size": 20.4, "mean_absolute_difference_in_changes_between_members_as_percent_of_their_mean_size": 19.1}}}, {"quantity": "barrier for hopping, in the easiest direction, in eV", "methods_and_checks": ["Plane-wave PAW in the DFT code. Sites and paths were searched on a learned potential that was corrected to each member's first method, and were converged in every semilocal one, while any hybrid's values are single points. A barrier for hopping is the highest saddle on the lowest route that was found from the adatom's lowest site to a copy of it, less that site's energy. On flat faces, mostly of metals, r²SCAN+rVV10's barriers have a median error of 26% against 87 measurements, which misses our mark of 20%. No strained, capped, alloyed or partly covered metal was among them."], "members": [{"member": "Zn", "r²SCAN+rVV10": 0.254, "PBEsol": 0.242, "RPBE": 0.102}, {"member": "W", "note": "Its own record lists a doubt, and the adatom is only metastable on the surface. A rearranged structure has an adsorption energy of -5.65 eV in r²SCAN+rVV10.", "r²SCAN+rVV10": 0.556}]}]}